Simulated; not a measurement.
{"formula": "Ca3Si2O7", "space_group": "P2_1/c", "property": "elastic stiffness", "method": {"name": "r²SCAN, from the stresses under strains of about 1% with the atoms relaxed, at 0 K", "program": "dft", "known_error": "In our tests of r²SCAN on semiconductors and insulators without moments, the bulk modulus was typically 6% from the measured one (167 crystals), and the shear modulus 4%, mostly too high (57)."}, "notes": ["The constants are the independent ones, in Voigt's notation, with x along a and y in the plane of a and b.", "The first three moduli are a polycrystal's, as Hill's means of Reuss's and Voigt's bounds, and they give the sound speeds and the Debye temperature. The hydrostatic bulk modulus is a single crystal's, in the limit of zero pressure. The minimum conductivity is Cahill's estimate of what vibrations alone would carry in the same solid fully disordered, at high temperature, and isn't the crystal's.", "An elastically stable crystal can still have unstable vibrations.", "The remaining notes are on the crystal's structure and ground state.", "The gap in r²SCAN is typically 20 to 30% too narrow, by our tests."], "values": {"bulk_modulus_GPa": 93.0, "shear_modulus_GPa": 48.1, "young_modulus_GPa": 123, "poisson_ratio": 0.28, "elastically_stable": true, "elastic_constants_GPa": {"C11": 171, "C12": 64.7, "C13": 68.5, "C22": 153, "C23": 59.7, "C33": 133, "C44": 52.0, "C55": 63.5, "C66": 41.4, "C15": 4.1, "C25": -6.6, "C35": 0.3, "C46": -3.3}, "density_g_per_cm3": 2.98, "hydrostatic_bulk_modulus_GPa": 92.4, "bulk_modulus_bounds_GPa": [92.4, 93.7], "shear_modulus_bounds_GPa": [47.2, 49.0], "universal_anisotropy_index": 0.21, "bulk_over_shear_modulus": 1.93, "young_moduli_along_x_y_z_GPa": [126, 117, 96.8], "linear_compressibilities_along_x_y_z_per_TPa": [2.66, 3.65, 4.5], "longitudinal_sound_speed_km_per_s": 7.26, "transverse_sound_speed_km_per_s": 4.02, "mean_sound_speed_km_per_s": 4.47, "debye_temperature_K": 561, "minimum_lattice_thermal_conductivity_W_per_m_K": 1.5}, "measured": ["Measured: density 2.97 g/cm³ (rankinite, directly measured).", "Measured: density 2.99 g/cm³ (rankinite, from X-ray cell).", "Measured: density 2.96 g/cm³ (rankinite)."], "structure": {"cell": {"a": 7.859, "b": 8.89, "c": 10.56, "beta": 119.5}, "sites": [["Ca", "4e", 0.2094, 0.0751, 0.1684], ["Ca", "4e", 0.285, 0.0929, 0.8411], ["Ca", "4e", 0.2896, 0.5587, 0.0089], ["Si", "4e", 0.0161, 0.2156, 0.4102], ["Si", "4e", 0.4324, 0.734, 0.296], ["O", "4e", 0.0266, 0.1036, 0.9015], ["O", "4e", 0.0671, 0.163, 0.5729], ["O", "4e", 0.1568, 0.1415, 0.3569], ["O", "4e", 0.21, 0.6542, 0.2029], ["O", "4e", 0.4213, 0.6021, 0.857], ["O", "4e", 0.451, 0.1021, 0.089], ["O", "4e", 0.4924, 0.2391, 0.3217]], "relaxed_in": "r²SCAN", "starting_structure": "a measured one from the Crystallography Open Database"}, "ground_state": {"method": "r²SCAN", "program": "dft", "energy_above_hull_meV_per_atom": 5, "magnetic_order": "none"}, "run_times": {"this_property": ["r²SCAN relaxation in a fixed cell for the elastic constants, 9 runs (48 atoms, 36 k-points): from 62 s to 3.9 min (both of those: 7 steps) on 16 vCPUs (AMD EPYC), summing to 23 min."]}}